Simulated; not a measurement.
{"formula": "V5Ru4Rh", "space_group": "P4/mmm", "property": "magnetic ground state among collinear orders", "method": {"name": "r²SCAN", "program": "dft", "known_error": "On metals of V to Ni other than oxides and halides in our tests, it told rightly whether a magnet has a net moment or is an antiferromagnet in 82 of 96, made strong magnets' net moments 14% too large on average, and gave moments to 13 of 22 that have no magnetic order. Its competing phases and elements may have used any of our builds. Put on one zero, their energies agreed within 0.13 meV per atom in nine of ten, but about one magnetic run in fifty ended in another state."}, "notes": ["The moments are spins alone, and a site's is that within a sphere whose radius is about 0.4 of its atom's shortest bond.", "A label such as V1 counts that element's sites, in the structure's order.", "The polarisation is averaged over about 0.1 eV.", "Moments that are too large can reverse the polarisation's sign, as they do in iron.", "In our tests r²SCAN made most magnetic metals' net moments too large, a few by over half. A weak moment can be several times too large, and even a large one may not be real."], "caution": "Some of these results are doubtful; see the notes after them.", "values": {"magnetic_order": "ferromagnetic", "kind_of_order_is_decided_in_this_method": true, "net_moment_μB_per_formula_unit": 5.16, "magnetisation_T": 0.44, "site_moments_μB": {"V1": 1.01, "V2": 0.9, "V3": 1.22, "Ru1": -0.23, "Ru2": -0.25, "Rh": 0.39}, "spin_polarisation_at_fermi_level_percent": 73, "list_of_orders": [{"order": "parallel spins", "energy_meV_per_magnetic_atom": 0}, {"order": "spins opposed in none of the V2–V3 pairs at 2.98 Å, none of the V1–V1 pairs at 3.01 Å and all of the V3–V3 pairs at 3.08 Å (no moment on Rh)", "energy_meV_per_magnetic_atom": 41}, {"order": "spins opposed in all of the V2–V3 pairs at 2.98 Å, none of the V1–V1 pairs at 3.01 Å and none of the V3–V3 pairs at 3.08 Å (0.5 μB on Rh)", "energy_meV_per_magnetic_atom": 43}]}, "structure": {"cell": {"a": 3.006, "c": 14.991}, "sites": [["V", "1a", 0, 0, 0], ["V", "2g", 0, 0, 0.1986], ["V", "2g", 0, 0, 0.3971], ["Ru", "2h", 0.5, 0.5, 0.1001], ["Ru", "2h", 0.5, 0.5, 0.2987], ["Rh", "1d", 0.5, 0.5, 0.5]], "relaxed_in": "r²SCAN", "starting_structure": "a calculated one from the Alexandria database"}, "ground_state": {"method": "r²SCAN", "program": "dft", "energy_above_hull_meV_per_atom": 45}, "notes_on_the_results": {"notes": ["By their coarse meshes of k-points, the list's energies can be several meV off.", "This is the lowest state found from 34 collinear starts. The list's distances and energies, per V, are from rougher runs with fewer k-points, on the structure relaxed from parallel spins. An order that turns over less often, as with two layers up and two down, or unevenly, as with one spin in four, lies closer to parallel spins, at +41 meV per V in the rougher runs, but isn't counted as the best other state. The list leaves out further states, from +61 up."]}}